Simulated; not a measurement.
{"formula": "K3CaNp2O9", "space_group": "P-3m1", "property": "magnetic ground state among collinear orders", "method": {"name": "r²SCAN", "program": "dft", "known_error": "On compounds of Ce, Yb and the actinides in our tests, it told rightly whether a magnet has a net moment or is an antiferromagnet in 29 of 41, and gave moments to 30 of 43 that have no magnetic order."}, "notes": ["The moments are spins alone, and a site's is that within a sphere whose radius is about 0.4 of its atom's shortest bond.", "The values with spin–orbit coupling rest on a further run, with no atom moved and the spins started along c. All the others leave it out.", "A partly filled 5f shell has several states in r²SCAN, and a calculation can end in one that is up to 0.1 eV per atom above the lowest, with another gap and another ranking of the magnetic orders.", "The moments on neptunium are the spins alone, without the orbital moment, which opposes the spin and is usually as large or larger. The real moments on neptunium, and their order, may be quite different, or they may vanish.", "r²SCAN can give a metal moments that are too large, or that the real one lacks, and can choose the wrong order."], "caution": "Some of these results are doubtful; see the notes after them.", "values": {"magnetic_order": "antiferromagnetic", "kind_of_order_is_decided_in_this_method": true, "net_moment_μB_per_formula_unit": 0.0, "site_moments_μB": {"Np": [0.53, -0.53]}, "with_spin_orbit": {"sizes_of_spin_moments_μB": {"Np": 0.46}}, "without_it_on_the_same_k_points": {"sizes_of_spin_moments_μB": {"Np": 0.53}}, "list_of_orders": [{"order": "the ground state's order (spins opposed in all of the Np–Np pairs at 4.25 Å, none at 6.03 Å and all at 6.06 Å)", "energy_meV_per_magnetic_atom": -4.8}, {"order": "spins opposed in all of the Np–Np pairs at 4.25 Å, none at 6.03 Å and none at 6.06 Å", "energy_meV_per_magnetic_atom": -4.7}, {"order": "spins opposed in 2/3 of the Np–Np pairs at 4.25 Å, 2/3 at 6.03 Å and 2/3 at 6.06 Å", "energy_meV_per_magnetic_atom": -3.1}, {"order": "spins opposed in 2/3 of the Np–Np pairs at 4.25 Å, 2/3 at 6.03 Å and 1/3 at 6.06 Å", "energy_meV_per_magnetic_atom": -3.1}, {"order": "parallel spins", "energy_meV_per_magnetic_atom": 0}]}, "structure": {"cell": {"a": 6.03, "c": 7.404}, "sites": [["K", "1a", 0, 0, 0], ["K", "2d", "1/3", "2/3", 0.343], ["Ca", "1b", 0, 0, 0.5], ["Np", "2d", "1/3", "2/3", 0.8349], ["O", "3e", 0.5, 0, 0], ["O", "6i", 0.179, 0.821, 0.6843]], "relaxed_in": "r²SCAN", "starting_structure": "a calculated one from the Alexandria database"}, "ground_state": {"method": "r²SCAN", "program": "dft", "energy_above_hull_meV_per_atom": 49}, "notes_on_the_results": {"notes": ["By their coarse meshes of k-points, the list's energies can be several meV off.", "Spins are opposed in all of the Np–Np pairs at 4.25 Å and in none at 6.03 Å. The spins form alternating (001) layers, 2.5 to 5.0 Å apart. The pairs that O bridges at over 140° are Np–O–Np at 4.25 Å (180°), all opposed.", "This is the lowest state found from 13 collinear starts. The list's distances and energies, per Np, are from rougher runs with fewer k-points, on the structure relaxed from parallel spins. With the full k-points, and relaxed only where that promised a gain, this state lies 4.8 meV per Np below parallel spins. Relaxing this order promised next to no gain, so its structure is the one to which the parallel start relaxed. The list leaves out further states, from −1.6 up.", "The ground state's Fermi level lies less than 0.1 eV above a gap of about 0.7 eV, with 1 electron between them for every 15 atoms, and less than 0.1 eV below a gap of about 1.4 eV, with 1 hole between them for every 15 atoms. r²SCAN puts the filled 5f levels of neptunium too high and the empty ones too low, which can close a gap. Such salts are usually insulators, so the real crystal may well have a gap."]}}